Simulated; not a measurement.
{"formula": "Ca2MnTiO6", "space_group": "P2_1/c", "property": "magnetic ground state among collinear orders", "method": {"name": "r²SCAN+U (U = 1.7 eV on Mn and 1.4 eV on Ti)", "program": "dft", "known_error": "On oxides and halides with a U in our tests, it told rightly whether a magnet has a net moment or is an antiferromagnet in 158 of 184, missed measured ordered moments by 0.3 μB on average, and gave an order to 10 of 11 that really have none. Its competing phases and elements may have used one too. Put on one zero, their energies agreed within 0.13 meV per atom in nine of ten, but about one magnetic run in fifty ended in another state."}, "notes": ["The moments are spins alone, and a site's is that within a sphere whose radius is about 0.4 of its atom's shortest bond.", "In our tests on oxides, the gap in r²SCAN with a U missed measured ones by 0.5 eV on average, and was about as often too wide as too narrow."], "caution": "Some of these results are doubtful; see the notes after them.", "structure": {"cell": {"a": 5.31, "b": 5.363, "c": 9.209, "beta": 125.12}, "sites": [["Ca", "4e", 0.2421, 0.0378, 0.7495], ["Mn", "2a", 0, 0, 0], ["Ti", "2d", 0.5, 0, 0.5], ["O", "4e", 0.1715, 0.2159, 0.4635], ["O", "4e", 0.2472, 0.7094, 0.4631], ["O", "4e", 0.3167, 0.0146, 0.2464]], "relaxed_in": "r²SCAN+U (U = 1.7 eV on Mn and 1.4 eV on Ti)", "starting_structure": "a calculated one from the Materials Project"}, "values": {"magnetic_order": "antiferromagnetic", "kind_of_order_is_decided_in_this_method": true, "net_moment_μB_per_formula_unit": 0.0, "site_moments_μB": {"Mn": [2.56, -2.56]}, "list_of_orders": [{"order": "the ground state's order (spins opposed in none of the Mn–Mn pairs at 5.31 Å, all at 5.33 Å and none at 5.36 Å)", "energy_meV_per_magnetic_atom": -10.2}, {"order": "spins opposed in all of the Mn–Mn pairs at 5.31 Å, half at 5.33 Å and all at 5.36 Å", "energy_meV_per_magnetic_atom": -9.7}, {"order": "spins opposed in none of the Mn–Mn pairs at 5.31 Å, half at 5.33 Å and all at 5.36 Å", "energy_meV_per_magnetic_atom": -7.9}, {"order": "spins opposed in all of the Mn–Mn pairs at 5.31 Å, half at 5.33 Å and none at 5.36 Å", "energy_meV_per_magnetic_atom": -7.7}, {"order": "parallel spins", "energy_meV_per_magnetic_atom": 0}]}, "ground_state": {"method": "r²SCAN+U", "program": "dft", "energy_above_hull_meV_per_atom": 0}, "notes_on_the_results": {"notes": ["By their coarse meshes of k-points, the list's energies can be several meV off.", "Spins are parallel out to 5.31 Å, and opposed in all of the Mn–Mn pairs at 5.33 Å and in none at 5.36 Å. The spins form alternating (001) layers, 3.8 Å apart.", "This is the lowest state found from nine collinear starts. The list's distances and energies, per Mn, are from rougher runs with fewer k-points, on the structure relaxed from parallel spins. With the full k-points, and relaxed only where that promised a gain, this state lies 10.2 meV per Mn below parallel spins. Relaxing this order promised next to no gain, so its structure is the one to which the parallel start relaxed. In rougher runs, whose k-points may differ, another magnetic order has nearly the lowest one's energy, and a gap in r²SCAN+U that is about 0.4 eV wider. The list leaves out further states, from −5.3 up."]}}